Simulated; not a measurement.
{"pair": "F–Au", "atomic_numbers": [9, 79], "series": ["Short-range repulsion between F and another atom", "Short-range repulsion between Au and another atom"], "about": "The energy of two neutral atoms as they're pushed together, over that of the separate atoms in the same method. It sets how an ion scatters and slows in plasma etching, sputtering and implantation. Each value is that of the lowest electronic state found with the nuclei at rest. A real collision can be too fast to stay in that state, and can eject electrons, and in a solid the neighbours change the last few eV.", "method": "All-electron calculations in PySCF, spin-unrestricted, with scalar relativity (spin-free X2C), Gaussian nuclei, density fitting and no spin–orbit coupling. The basis is Dyall's uncontracted all-electron triple-zeta one, to which we added even-tempered diffuse functions, and d and f functions in its gaps. It has no counterpoise correction. Of the functionals, r²SCAN is the main one, and only ωB97M-V has a term for dispersion.", "search": "At each distance r²SCAN searched the spins and the numbers of filled σ, π, δ and φ orbitals, in the like double-zeta basis, with real orbitals and the symmetry C2v. It moved one electron at a time, tried the neighbouring distances' configurations and orbitals, and tried opposite spins on the two atoms. The other methods ranked up to twelve of its configurations within 2 eV of its lowest, in that basis. Its own lowest few and each of theirs were then run in the triple-zeta basis, where each method gives its lowest. They all start from r²SCAN's orbitals, so they can miss a state that it puts higher or lacks, as where Hartree–Fock would part the two spins further, or slide into another of the same symmetry. No solution's stability was tested, so one may be a saddle point, and too high. For each free atom, up to eight within 2 eV were run in every method. A d-block atom was also run from every high-spin filling of its s and d orbitals, and of their hybrids. Under about 100 eV, Hartree–Fock then made a like search of its own for the pair, and gives the lower of its two results. MP2 and CCSD(T) weren't run on that search's states.", "correlated_methods": "CCSD(T) is unrestricted MP2 in the triple-zeta basis, plus the difference between CCSD(T) and MP2 in the double-zeta one, without its highest empty orbitals. For the pair it's the lowest over the configurations that are lowest in r²SCAN, ωB97M-V or MP2. A run with an amplitude over 0.6 has broken down, and isn't counted, for the pair or for an atom. CCSD(T) also needs the same Hartree–Fock determinant in both bases. So under 100 eV it isn't given where a jump in the difference between their MP2 correlation energies suggests otherwise, as at about 0.2% of points. MP2 and CCSD(T) correlate the outer 18 of the 88 electrons, and are given only at distances where a gap still lies between those and the rest. In MP2 tests of four heavy pairs that freeze shallow shells, that raised the repulsion by up to 4% at 20 to 110 eV, and by up to 16% at a few eV.", "formulas": "ZBL, Kr–C and Molière aren't calculations of this pair. They're the general screened Coulomb formulas that simulators of sputtering and implantation use, with the last two on Firsov's screening length, as in SDTrimSP's manual (Mutzke et al., report IPP 2019-02).", "numerical_checks": "A sample of 89 pairs was searched again, about twice as widely. Atoms with open d shells are the hardest to search, and there is one such atom in 39 of those pairs, and two in 14. Of the sample's 1845 distances, the second search was over 0.05 eV lower at 5 (at worst by 0.08 eV, for Mg–La at 2.2 Å, or 4% of its energy of 2.11 eV), and the first at 4 (at worst by 0.12 eV, for Br–Zr at 2 Å, or 7.1% of its energy of -1.67 eV). At 24 test geometries of 12 pairs, a much finer grid, exact integrals on the same density, and dropping fewer nearly dependent functions each moved r²SCAN's repulsion by at most 0.004 eV, and at most 0.7%.", "lab_check": "This sort of pair hasn't been checked against measurements, which we have only for pairs of noble gases. Pairs of noble gases missed our check against 26 curves of 14 pairs, which were fitted to the scattering of fast beams between 1954 and 1974, and mostly come from one review (Leonas, Sov. Phys. Usp. 15, 266 (1973)). At the middles of those curves, from 0.4 to 78 eV, r²SCAN's closest approach is off by a mean 5.4% (the mark was 5%, the signed mean is +3.7% and the worst 13%), CCSD(T)'s by 5.4% and the ZBL formula's by 9.7%. In its changes between pairs, of a mean 0.61 Å, r²SCAN is off by 21% (the mark was a third), with the right sign in 219 of the 222 over 0.1 Å.", "free_atoms_in_r²SCAN": {"F": {"spin": 1, "highest_filled_level_eV": -10.77}, "Au": {"spin": 1, "highest_filled_level_eV": -6.33}}, "energies_eV": [{"distance_Å": 0.25, "r²SCAN": 6847.4, "LDA": 6836.5, "PBE0": 6846.2, "ωB97M-V": 6848.5, "Hartree–Fock": 6851.2, "MP2": 6849.8, "CCSD(T)": 6850.2, "ZBL": 7487.0, "Kr–C": 6982.6, "Molière": 7027.8}, {"distance_Å": 0.3, "r²SCAN": 4399.3, "LDA": 4390.9, "PBE0": 4398.1, "ωB97M-V": 4399.7, "Hartree–Fock": 4400.7, "MP2": 4399.2, "CCSD(T)": 4399.8, "ZBL": 4859.1, "Kr–C": 4530.5, "Molière": 4734.3}, {"distance_Å": 0.35, "r²SCAN": 2945.4, "LDA": 2938.2, "PBE0": 2944.5, "ωB97M-V": 2945.7, "Hartree–Fock": 2946.3, "MP2": 2945.0, "CCSD(T)": 2945.5, "ZBL": 3291.4, "Kr–C": 3062.1, "Molière": 3336.7}, {"distance_Å": 0.4, "r²SCAN": 2052.5, "LDA": 2045.9, "PBE0": 2051.8, "ωB97M-V": 2052.9, "Hartree–Fock": 2053.9, "MP2": 2052.8, "CCSD(T)": 2053.1, "ZBL": 2305.2, "Kr–C": 2135.5, "Molière": 2427.1}, {"distance_Å": 0.45, "r²SCAN": 1471.8, "LDA": 1465.6, "PBE0": 1471.1, "ωB97M-V": 1472.1, "Hartree–Fock": 1473.5, "MP2": 1472.7, "CCSD(T)": 1472.9, "ZBL": 1658.5, "Kr–C": 1527.3, "Molière": 1806.0}, {"distance_Å": 0.5, "r²SCAN": 1072.0, "LDA": 1066.5, "PBE0": 1071.4, "ωB97M-V": 1072.3, "Hartree–Fock": 1073.5, "MP2": 1073.2, "CCSD(T)": 1073.3, "ZBL": 1219.8, "Kr–C": 1115.3, "Molière": 1366.5}, {"distance_Å": 0.6, "r²SCAN": 585.6, "LDA": 581.1, "PBE0": 585.0, "ωB97M-V": 585.7, "Hartree–Fock": 586.5, "MP2": 586.4, "CCSD(T)": 586.4, "ZBL": 694.8, "Kr–C": 625.6, "Molière": 810.4}, {"distance_Å": 0.7, "r²SCAN": 334.3, "LDA": 330.3, "PBE0": 333.8, "ωB97M-V": 334.2, "Hartree–Fock": 335.7, "MP2": 334.7, "CCSD(T)": 334.9, "ZBL": 417.0, "Kr–C": 369.8, "Molière": 496.4}, {"distance_Å": 0.8, "r²SCAN": 198.2, "LDA": 194.7, "PBE0": 198.0, "ωB97M-V": 198.3, "Hartree–Fock": 200.7, "MP2": 198.4, "CCSD(T)": 198.9, "ZBL": 260.2, "Kr–C": 227.2, "Molière": 310.9}, {"distance_Å": 0.9, "r²SCAN": 119.6, "LDA": 116.6, "PBE0": 119.6, "ωB97M-V": 119.9, "Hartree–Fock": 122.8, "MP2": 119.8, "CCSD(T)": 120.5, "ZBL": 167.3, "Kr–C": 143.8, "Molière": 197.9}, {"distance_Å": 1.0, "r²SCAN": 71.87, "LDA": 69.19, "PBE0": 71.96, "ωB97M-V": 72.31, "Hartree–Fock": 75.23, "MP2": 72.07, "CCSD(T)": 72.77, "ZBL": 110.2, "Kr–C": 92.98, "Molière": 127.6}, {"distance_Å": 1.1, "r²SCAN": 42.07, "LDA": 39.76, "PBE0": 42.26, "ωB97M-V": 42.58, "Hartree–Fock": 45.36, "MP2": 42.23, "CCSD(T)": 42.9, "ZBL": 74.13, "Kr–C": 61.16, "Molière": 83.08}, {"distance_Å": 1.2, "r²SCAN": 23.46, "LDA": 21.47, "PBE0": 23.73, "ωB97M-V": 24.01, "Hartree–Fock": 26.62, "MP2": 23.6, "CCSD(T)": 24.19, "ZBL": 50.8, "Kr–C": 40.75, "Molière": 54.56}, {"distance_Å": 1.3, "r²SCAN": 12.0, "LDA": 10.27, "PBE0": 12.33, "ωB97M-V": 12.54, "Hartree–Fock": 15.02, "MP2": 12.13, "CCSD(T)": 12.65, "ZBL": 35.39, "Kr–C": 27.43, "Molière": 36.08}, {"distance_Å": 1.4, "r²SCAN": 5.091, "LDA": 3.57, "PBE0": 5.456, "ωB97M-V": 5.598, "Hartree–Fock": 7.967, "MP2": 5.226, "CCSD(T)": 5.669, "ZBL": 25.04, "Kr–C": 18.62, "Molière": 24.0}, {"distance_Å": 1.5, "r²SCAN": 1.039, "LDA": -0.322, "PBE0": 1.415, "ωB97M-V": 1.486, "Hartree–Fock": 3.767, "MP2": 1.176, "CCSD(T)": 1.551, "ZBL": 17.96, "Kr–C": 12.72, "Molière": 16.05}, {"distance_Å": 1.6, "r²SCAN": -1.244, "LDA": -2.482, "PBE0": -0.876, "ωB97M-V": -0.878, "Hartree–Fock": 1.32, "MP2": -1.113, "CCSD(T)": -0.804, "ZBL": 13.05, "Kr–C": 8.734, "Molière": 10.78}, {"distance_Å": 1.8, "r²SCAN": -2.995, "LDA": -4.069, "PBE0": -2.681, "ωB97M-V": -2.809, "Hartree–Fock": -0.766, "MP2": -2.895, "CCSD(T)": -2.701, "ZBL": 7.132, "Kr–C": 4.174, "Molière": 4.916}], "closest_approach": {"about": "The turning point of a head-on collision with that energy in the centre-of-mass frame, by interpolating each method's energies.", "values": [{"energy_eV": 1, "distance_Å": {"r²SCAN": 1.501, "LDA": 1.459, "PBE0": 1.514, "ωB97M-V": 1.516, "Hartree–Fock": 1.619, "MP2": 1.506, "CCSD(T)": 1.519, "ZBL": 2.546, "Kr–C": 2.197, "Molière": 2.215}, "formulas'_errors_in_%_of_r²SCAN's_distance": {"ZBL": 69.6, "Kr–C": 46.4, "Molière": 47.6}, "of_the_methods_but_Hartree–Fock": {"spread_in_%_of_r²SCAN's_distance": 4.0, "against_ZBL": "all stop the atoms closer together"}}, {"energy_eV": 3, "distance_Å": {"r²SCAN": 1.445, "LDA": 1.412, "PBE0": 1.454, "ωB97M-V": 1.457, "Hartree–Fock": 1.526, "MP2": 1.448, "CCSD(T)": 1.458, "ZBL": 2.111, "Kr–C": 1.891, "Molière": 1.928}, "formulas'_errors_in_%_of_r²SCAN's_distance": {"ZBL": 46.2, "Kr–C": 30.9, "Molière": 33.4}, "of_the_methods_but_Hartree–Fock": {"spread_in_%_of_r²SCAN's_distance": 3.2, "against_ZBL": "all stop the atoms closer together"}}, {"energy_eV": 10, "distance_Å": {"r²SCAN": 1.324, "LDA": 1.303, "PBE0": 1.328, "ωB97M-V": 1.331, "Hartree–Fock": 1.366, "MP2": 1.326, "CCSD(T)": 1.332, "ZBL": 1.686, "Kr–C": 1.564, "Molière": 1.619}, "formulas'_errors_in_%_of_r²SCAN's_distance": {"ZBL": 27.4, "Kr–C": 18.1, "Molière": 22.3}, "of_the_methods_but_Hartree–Fock": {"spread_in_%_of_r²SCAN's_distance": 2.2, "against_ZBL": "all stop the atoms closer together"}}, {"energy_eV": 30, "distance_Å": {"r²SCAN": 1.159, "LDA": 1.147, "PBE0": 1.161, "ωB97M-V": 1.162, "Hartree–Fock": 1.178, "MP2": 1.16, "CCSD(T)": 1.164, "ZBL": 1.347, "Kr–C": 1.277, "Molière": 1.345}, "formulas'_errors_in_%_of_r²SCAN's_distance": {"ZBL": 16.2, "Kr–C": 10.2, "Molière": 16.0}, "of_the_methods_but_Hartree–Fock": {"spread_in_%_of_r²SCAN's_distance": 1.4, "against_ZBL": "all stop the atoms closer together"}}, {"energy_eV": 100, "distance_Å": {"r²SCAN": 0.935, "LDA": 0.93, "PBE0": 0.936, "ωB97M-V": 0.936, "Hartree–Fock": 0.942, "MP2": 0.936, "CCSD(T)": 0.937, "ZBL": 1.024, "Kr–C": 0.983, "Molière": 1.057}, "formulas'_errors_in_%_of_r²SCAN's_distance": {"ZBL": 9.5, "Kr–C": 5.1, "Molière": 12.9}, "of_the_methods_but_Hartree–Fock": {"spread_in_%_of_r²SCAN's_distance": 0.8, "against_ZBL": "all stop the atoms closer together"}}, {"energy_eV": 300, "distance_Å": {"r²SCAN": 0.72, "LDA": 0.718, "PBE0": 0.72, "ωB97M-V": 0.72, "Hartree–Fock": 0.721, "MP2": 0.72, "CCSD(T)": 0.721, "ZBL": 0.769, "Kr–C": 0.742, "Molière": 0.808}, "formulas'_errors_in_%_of_r²SCAN's_distance": {"ZBL": 6.8, "Kr–C": 3.0, "Molière": 12.2}, "of_the_methods_but_Hartree–Fock": {"spread_in_%_of_r²SCAN's_distance": 0.4, "against_ZBL": "all stop the atoms closer together"}}, {"energy_eV": 1000, "distance_Å": {"r²SCAN": 0.511, "LDA": 0.51, "PBE0": 0.511, "ωB97M-V": 0.511, "Hartree–Fock": 0.511, "MP2": 0.511, "CCSD(T)": 0.511, "ZBL": 0.534, "Kr–C": 0.518, "Molière": 0.559}, "formulas'_errors_in_%_of_r²SCAN's_distance": {"ZBL": 4.5, "Kr–C": 1.4, "Molière": 9.3}, "of_the_methods_but_Hartree–Fock": {"spread_in_%_of_r²SCAN's_distance": 0.2, "against_ZBL": "all stop the atoms closer together"}}, {"energy_eV": 3000, "distance_Å": {"r²SCAN": 0.3476, "LDA": 0.3473, "PBE0": 0.3475, "ωB97M-V": 0.3476, "Hartree–Fock": 0.3476, "MP2": 0.3476, "CCSD(T)": 0.3476, "ZBL": 0.3626, "Kr–C": 0.3527, "Molière": 0.3662}, "formulas'_errors_in_%_of_r²SCAN's_distance": {"ZBL": 4.3, "Kr–C": 1.5, "Molière": 5.4}, "of_the_methods_but_Hartree–Fock": {"spread_in_%_of_r²SCAN's_distance": 0.1, "against_ZBL": "all stop the atoms closer together"}}]}, "momentum_transfer_cross_section": {"about": "The classical scattering integral of 1 − cos θ over the impact area, at that energy in the centre-of-mass frame, by our own quadrature. A calculated curve counts only where it's positive, so the pair's attraction is left out. The nuclear stopping is the energy that the moving atom loses to one at rest, integrated over the impact area, and so is that area times half its loss in a head-on collision. It's for the elements' mean masses, and leaves out electronic stopping.", "values": [{"energy_eV": 100, "area_Å²": {"r²SCAN": 3.2, "LDA": 3.16, "PBE0": 3.2, "ωB97M-V": 3.21, "Hartree–Fock": 3.25, "MP2": 3.2, "CCSD(T)": 3.21, "ZBL": 3.9, "Kr–C": 3.58, "Molière": 4.08}, "formulas'_errors_in_%_of_r²SCAN's_area": {"ZBL": 21.9, "Kr–C": 11.9, "Molière": 27.4}, "nuclear_stopping": {"F on Au": {"energy_in_the_laboratory_eV": 110, "eV_Å²": {"r²SCAN": 56.3, "ZBL": 68.6}}, "Au on F": {"energy_in_the_laboratory_eV": 1137, "eV_Å²": {"r²SCAN": 584.0, "ZBL": 711.0}}}}, {"energy_eV": 300, "area_Å²": {"r²SCAN": 1.98, "LDA": 1.96, "PBE0": 1.98, "ωB97M-V": 1.98, "Hartree–Fock": 1.99, "MP2": 1.98, "CCSD(T)": 1.98, "ZBL": 2.27, "Kr–C": 2.11, "Molière": 2.48}, "formulas'_errors_in_%_of_r²SCAN's_area": {"ZBL": 14.6, "Kr–C": 6.5, "Molière": 25.3}, "nuclear_stopping": {"F on Au": {"energy_in_the_laboratory_eV": 329, "eV_Å²": {"r²SCAN": 105.0, "ZBL": 120.0}}, "Au on F": {"energy_in_the_laboratory_eV": 3410, "eV_Å²": {"r²SCAN": 1080.0, "ZBL": 1240.0}}}}, {"energy_eV": 1000, "area_Å²": {"r²SCAN": 1.04, "LDA": 1.03, "PBE0": 1.04, "ωB97M-V": 1.04, "Hartree–Fock": 1.04, "MP2": 1.04, "CCSD(T)": 1.04, "ZBL": 1.14, "Kr–C": 1.07, "Molière": 1.27}, "formulas'_errors_in_%_of_r²SCAN's_area": {"ZBL": 10.3, "Kr–C": 3.5, "Molière": 22.3}, "nuclear_stopping": {"F on Au": {"energy_in_the_laboratory_eV": 1096, "eV_Å²": {"r²SCAN": 182.0, "ZBL": 201.0}}, "Au on F": {"energy_in_the_laboratory_eV": 11368, "eV_Å²": {"r²SCAN": 1890.0, "ZBL": 2090.0}}}}, {"energy_eV": 3000, "area_Å²": {"r²SCAN": 0.511, "LDA": 0.51, "PBE0": 0.51, "ωB97M-V": 0.511, "Hartree–Fock": 0.511, "MP2": 0.511, "CCSD(T)": 0.511, "ZBL": 0.554, "Kr–C": 0.524, "Molière": 0.589}, "formulas'_errors_in_%_of_r²SCAN's_area": {"ZBL": 8.5, "Kr–C": 2.5, "Molière": 15.4}, "nuclear_stopping": {"F on Au": {"energy_in_the_laboratory_eV": 3289, "eV_Å²": {"r²SCAN": 270.0, "ZBL": 292.0}}, "Au on F": {"energy_in_the_laboratory_eV": 34103, "eV_Å²": {"r²SCAN": 2790.0, "ZBL": 3030.0}}}}]}, "electronic_states": {"about": "In r²SCAN. The screening is the energy as a share of the bare nuclei's repulsion. The spin is the excess of electrons with one spin over those with the other, or 2S. Where S² is well over S(S + 1), the determinant mixes several spin states, and its spin needn't be the true ground state's. Other methods' spins are given where their lowest configuration's differs. A dipole is positive if the second atom's end is. The next configuration's energy is over the lowest's, and is given only where one that was run lies within 1 eV. It has to differ in its numbers of σ, π, δ or φ electrons, or of doubly filled orbitals.", "values": [{"distance_Å": 0.25, "screening": 0.167, "electrons": "32 σ, 36 π, 16 δ, 4 φ", "spin": 0, "S²": 0.0, "highest_filled_level_eV": -4.8, "dipole_D": 1.48, "starts_tried": 4}, {"distance_Å": 0.3, "screening": 0.129, "electrons": "32 σ, 36 π, 16 δ, 4 φ", "spin": 0, "S²": 0.0, "highest_filled_level_eV": -7.32, "dipole_D": 1.17, "starts_tried": 5}, {"distance_Å": 0.35, "screening": 0.101, "electrons": "32 σ, 36 π, 16 δ, 4 φ", "spin": 0, "S²": 0.0, "highest_filled_level_eV": -7.4, "dipole_D": 0.6, "starts_tried": 5}, {"distance_Å": 0.4, "screening": 0.0802, "electrons": "32 σ, 36 π, 16 δ, 4 φ", "spin": 0, "S²": 0.0, "highest_filled_level_eV": -7.24, "dipole_D": -0.31, "starts_tried": 5}, {"distance_Å": 0.45, "screening": 0.0647, "electrons": "32 σ, 36 π, 16 δ, 4 φ", "spin": 0, "S²": 0.0, "highest_filled_level_eV": -7.03, "dipole_D": -1.41, "starts_tried": 5}, {"distance_Å": 0.5, "screening": 0.0524, "electrons": "32 σ, 36 π, 16 δ, 4 φ", "spin": 0, "S²": 0.0, "highest_filled_level_eV": -6.55, "dipole_D": -1.22, "starts_tried": 7}, {"distance_Å": 0.6, "screening": 0.0343, "electrons": "32 σ, 36 π, 16 δ, 4 φ", "spin": 0, "S²": 0.0, "highest_filled_level_eV": -6.1, "dipole_D": -0.95, "starts_tried": 7}, {"distance_Å": 0.7, "screening": 0.0229, "electrons": "32 σ, 36 π, 16 δ, 4 φ", "spin": 0, "S²": 0.0, "highest_filled_level_eV": -5.79, "dipole_D": -1.93, "starts_tried": 7}, {"distance_Å": 0.8, "screening": 0.0155, "electrons": "32 σ, 36 π, 16 δ, 4 φ", "spin": 0, "S²": 0.0, "highest_filled_level_eV": -5.28, "dipole_D": -2.83, "starts_tried": 9}, {"distance_Å": 0.9, "screening": 0.0105, "electrons": "32 σ, 36 π, 16 δ, 4 φ", "spin": 0, "S²": 0.0, "highest_filled_level_eV": -4.82, "dipole_D": -3.17, "starts_tried": 9}, {"distance_Å": 1.0, "screening": 0.00702, "electrons": "32 σ, 36 π, 16 δ, 4 φ", "spin": 0, "S²": 0.0, "highest_filled_level_eV": -4.67, "dipole_D": -2.88, "starts_tried": 5}, {"distance_Å": 1.1, "screening": 0.00452, "electrons": "32 σ, 36 π, 16 δ, 4 φ", "spin": 0, "S²": 0.0, "highest_filled_level_eV": -4.92, "dipole_D": -2.09, "starts_tried": 5}, {"distance_Å": 1.2, "screening": 0.00275, "electrons": "32 σ, 36 π, 16 δ, 4 φ", "spin": 0, "S²": 0.0, "highest_filled_level_eV": -5.41, "dipole_D": -1.14, "starts_tried": 5}, {"distance_Å": 1.3, "screening": 0.00152, "electrons": "32 σ, 36 π, 16 δ, 4 φ", "spin": 0, "S²": 0.0, "highest_filled_level_eV": -5.95, "dipole_D": -0.2, "starts_tried": 5}, {"distance_Å": 1.4, "screening": 0.000696, "electrons": "32 σ, 36 π, 16 δ, 4 φ", "spin": 0, "S²": 0.0, "highest_filled_level_eV": -6.41, "dipole_D": 0.64, "starts_tried": 6}, {"distance_Å": 1.5, "screening": 0.000152, "electrons": "32 σ, 36 π, 16 δ, 4 φ", "spin": 0, "S²": 0.0, "highest_filled_level_eV": -6.77, "dipole_D": 1.4, "starts_tried": 8}, {"distance_Å": 1.6, "screening": -0.000194, "electrons": "32 σ, 36 π, 16 δ, 4 φ", "spin": 0, "S²": 0.0, "highest_filled_level_eV": -7.02, "dipole_D": 2.06, "starts_tried": 8}, {"distance_Å": 1.8, "screening": -0.000527, "electrons": "32 σ, 36 π, 16 δ, 4 φ", "spin": 0, "S²": 0.0, "highest_filled_level_eV": -7.23, "dipole_D": 3.17, "starts_tried": 12}]}, "convergence_with_the_basis": [{"distance_Å": 0.35, "r²SCAN_eV": {"double_zeta": 2969.5, "triple_zeta": 2945.4, "quadruple_zeta": 2942.8}, "triple_over_quadruple_in_%": 0.1}, {"distance_Å": 0.7, "r²SCAN_eV": {"double_zeta": 341.2, "triple_zeta": 334.3, "quadruple_zeta": 333.1}, "triple_over_quadruple_in_%": 0.4}, {"distance_Å": 1.2, "r²SCAN_eV": {"double_zeta": 24.02, "triple_zeta": 23.46, "quadruple_zeta": 23.4}, "triple_over_quadruple_in_%": 0.3}, {"distance_Å": 1.4, "r²SCAN_eV": {"double_zeta": 5.355, "triple_zeta": 5.091, "quadruple_zeta": 5.072}, "triple_over_quadruple_in_%": 0.4}], "against_VASP": {"about": "How close VASP's PAW files can come. These are other runs than those above: r²SCAN without spin and with Fermi smearing of 0.3 eV, for the pair and its atoms, so that both codes treat spin and occupations alike. The values are free energies. VASP had its PBE-made files, a cubic box of 11 Å and the stated cutoff. Its error is against PySCF with all electrons, and includes those of its frozen cores, its overlapping spheres, its cutoff and its box, and that of PySCF's basis. The box's reached 3.5% in tests with Cs, at 3 eV. VASP's error is given as a percentage only where the all-electron repulsion is over 3 eV. A null is a run that didn't converge or finish, as VASP's may not where its spheres overlap far.", "values": [{"distance_Å": 0.9, "all_electrons_eV": 119.2, "VASP_eV": {"F and Au at 400 eV": 103.5, "F_h_GW and Au_sv_GW at 900 eV": 130.0}, "error_in_%": {"F and Au at 400 eV": -13.2, "F_h_GW and Au_sv_GW at 900 eV": 9.1}}, {"distance_Å": 1.0, "all_electrons_eV": 71.39, "VASP_eV": {"F and Au at 400 eV": 63.35, "F_h_GW and Au_sv_GW at 900 eV": 79.06}, "error_in_%": {"F and Au at 400 eV": -11.3, "F_h_GW and Au_sv_GW at 900 eV": 10.7}}, {"distance_Å": 1.1, "all_electrons_eV": 41.59, "VASP_eV": {"F and Au at 400 eV": 37.89, "F_h_GW and Au_sv_GW at 900 eV": 46.17}, "error_in_%": {"F and Au at 400 eV": -8.9, "F_h_GW and Au_sv_GW at 900 eV": 11.0}}, {"distance_Å": 1.2, "all_electrons_eV": 22.98, "VASP_eV": {"F and Au at 400 eV": 21.67, "F_h_GW and Au_sv_GW at 900 eV": 24.96}, "error_in_%": {"F and Au at 400 eV": -5.7, "F_h_GW and Au_sv_GW at 900 eV": 8.6}}, {"distance_Å": 1.3, "all_electrons_eV": 11.53, "VASP_eV": {"F and Au at 400 eV": 11.34, "F_h_GW and Au_sv_GW at 900 eV": 12.23}, "error_in_%": {"F and Au at 400 eV": -1.6, "F_h_GW and Au_sv_GW at 900 eV": 6.1}}, {"distance_Å": 1.4, "all_electrons_eV": 4.615, "VASP_eV": {"F and Au at 400 eV": 4.84, "F_h_GW and Au_sv_GW at 900 eV": 4.916}, "error_in_%": {"F and Au at 400 eV": 4.9, "F_h_GW and Au_sv_GW at 900 eV": 6.5}}, {"distance_Å": 1.5, "all_electrons_eV": 0.561, "VASP_eV": {"F and Au at 400 eV": 0.844, "F_h_GW and Au_sv_GW at 900 eV": 0.734}}, {"distance_Å": 1.6, "all_electrons_eV": -1.725, "VASP_eV": {"F and Au at 400 eV": -1.499, "F_h_GW and Au_sv_GW at 900 eV": -1.609}}, {"distance_Å": 1.8, "all_electrons_eV": -3.488, "VASP_eV": {"F and Au at 400 eV": -3.377, "F_h_GW and Au_sv_GW at 900 eV": -3.422}}, {"distance_Å": 2.0, "all_electrons_eV": -3.605, "VASP_eV": {"F and Au at 400 eV": -3.547, "F_h_GW and Au_sv_GW at 900 eV": -3.56}}]}, "run_times": ["a free atom's levels in PySCF, in r²SCAN and then Hartree–Fock, to choose its frozen core, 2 runs (1 atoms): 3 to 28 s each on 16 vCPUs (AMD EPYC).", "all-electron runs of a free atom in PySCF: a search of its configurations in r²SCAN, and then LDA, PBE0, ωB97M-V, Hartree–Fock, MP2 and CCSD(T), 2 runs (1 atoms): 6 to 216 s each on 16 vCPUs (AMD EPYC).", "all-electron runs of the pair at each distance in PySCF: a search of its configurations in r²SCAN, and then LDA, PBE0, ωB97M-V, Hartree–Fock, MP2 and CCSD(T) (2 atoms): 922 s on 32 vCPUs (AMD EPYC).", "a search of the pair's configurations, in all-electron Hartree–Fock in PySCF (2 atoms): 362 s on 16 vCPUs (AMD EPYC).", "all-electron runs of a free atom in PySCF, from each high-spin filling of its s and d orbitals: r²SCAN, LDA, PBE0, ωB97M-V, Hartree–Fock, MP2 and CCSD(T) (1 atoms): 109 s on 16 vCPUs (AMD EPYC).", "all-electron r²SCAN single points without spin in PySCF, of the pair and its atoms (2 atoms): 85 s on 16 vCPUs (AMD EPYC)."]}